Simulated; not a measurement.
{"material": "amorphous Si₈₁Zr₁₉ oxynitride with 65% N", "nominal_atomic_percent": {"N": 39.1, "O": 21.05, "Si": 32.28, "Zr": 7.57}, "how_its_cells_were_made": "The learned potential PET-MAD-S 1.6 cooled 6 melts of about 101 atoms (starting temperature 3700 to 4100 K) at 81 to 89 K/ps, with its pressure corrected to DFT's, to 45% of their starting temperature, and then to 300 K in a few ps. VASP, in r²SCAN+rVV10 without spin, then relaxed each glass's atoms and volume at 0 K. Springs kept the hot anions from pairing. So fast a quench leaves more disorder than a real glass has, and the composition may really crystallise or unmix.", "cell": "Number 3 of 6. One cell's values scatter about the glass's.", "atoms_in_the_cell": {"N": 40, "O": 20, "Si": 32, "Zr": 8}, "structure": {"method": "A learned potential's quench, last relaxed in r²SCAN+rVV10 by our DFT code.", "cubic_cell_side_angstrom": 10.716, "positions_angstrom": {"N": [[10.35, 5.23, 0.96], [9.06, 3.37, 10.12], [5.06, 1.75, 1.06], [9.66, 3.2, 3.61], [1.56, 3.15, 9.47], [7.95, 1.04, 0.92], [4.5, 9.11, 7.69], [4.19, 2.1, 8.81], [1.07, 9.76, 0.69], [4.72, 3.65, 6.42], [10.32, 5.71, 8.87], [5.3, 7.2, 10.17], [2.95, 5.82, 7.49], [2.32, 1.69, 1.77], [6.46, 2.8, 10.18], [6.99, 3.53, 2.26], [5.23, 0.88, 6.16], [4.15, 10.56, 2.98], [7.75, 5.46, 9.74], [4.53, 2.7, 3.38], [8.22, 9.28, 10.2], [8.75, 7.18, 5.84], [0.06, 9.32, 8.71], [6.41, 9.57, 1.59], [1.84, 9.04, 3.34], [2.5, 8.32, 9.2], [1.61, 4.89, 2.61], [7.17, 3.04, 4.97], [3.66, 8.66, 1.12], [0.04, 1.78, 0.9], [10.57, 7.02, 3.51], [0.88, 8.41, 6.05], [2.57, 1.72, 7.09], [2.53, 6.79, 4.55], [2.07, 0.47, 9.72], [7.37, 7.36, 7.99], [2.05, 0.72, 4.52], [3.84, 9.09, 5.26], [5.79, 0.03, 9.83], [9.36, 4.0, 6.39]], "O": [[4.81, 6.6, 5.89], [9.93, 0.03, 3.2], [4.94, 7.82, 3.24], [7.4, 3.78, 7.81], [5.54, 5.46, 8.24], [8.93, 9.51, 7.25], [6.6, 9.2, 5.98], [7.08, 0.4, 4.13], [0.59, 5.06, 5.16], [0.56, 2.43, 5.3], [8.17, 8.16, 3.45], [4.72, 4.92, 1.42], [2.81, 4.03, 4.87], [8.24, 5.44, 3.79], [5.2, 4.94, 3.98], [9.43, 0.83, 9.32], [7.84, 1.41, 6.64], [0.29, 0.29, 6.64], [1.56, 7.2, 1.39], [2.42, 5.3, 10.55]], "Si": [[1.44, 1.23, 5.97], [4.37, 3.71, 4.74], [10.67, 9.47, 7.0], [1.43, 9.53, 9.68], [6.75, 1.37, 5.36], [7.54, 3.76, 9.44], [4.5, 5.32, 7.02], [4.91, 9.19, 2.22], [7.78, 8.31, 6.69], [1.94, 5.2, 4.24], [9.32, 1.76, 10.67], [10.35, 3.76, 5.09], [9.46, 5.1, 10.26], [8.02, 3.03, 6.49], [5.24, 1.62, 10.02], [2.0, 8.75, 1.68], [5.1, 9.82, 6.31], [9.22, 9.92, 9.09], [8.91, 6.9, 4.16], [4.14, 7.45, 4.63], [8.05, 3.79, 3.62], [3.97, 1.45, 2.34], [5.37, 4.05, 2.6], [0.49, 6.13, 2.11], [4.29, 2.08, 7.08], [2.95, 10.1, 4.1], [7.07, 10.27, 0.16], [2.46, 1.87, 8.82], [1.12, 7.88, 4.41], [6.46, 6.53, 9.13], [1.42, 0.75, 0.6], [6.74, 2.3, 1.11]], "Zr": [[0.36, 1.54, 3.23], [2.84, 7.92, 7.19], [4.52, 9.07, 9.7], [8.81, 5.77, 7.5], [1.33, 3.68, 0.85], [8.08, 10.02, 2.86], [1.57, 5.06, 8.75], [3.8, 6.49, 0.66]]}}, "density": {"method": "The volume that VASP's r²SCAN+rVV10 gave after the learned potential's quench.", "known_error": "It was 4% from the measured density (root mean square) in 45 oxide glasses and dense films.", "g_per_cm3": 3.39}, "thermal_conductivity": {"method": "Calculated by the harmonic theory of Allen and Feldman, in r²SCAN+rVV10 without spin, by our plane-wave PAW DFT code. That relaxed the cell's atoms again at its volume, to 0.003 eV/Å, and found its force constants by perturbation theory, at 500 eV and Γ. They were interpolated to 4×4×4 wavevectors, with the long-ranged forces of the Born charges. A mode's diffusivity sums its couplings to the others by the heat flux, and we gave that sum's delta function a Gaussian's standard deviation of 1.6 meV, which is four spacings of the lower half of the modes. The modes have Bose–Einstein statistics, and the structure is frozen at every temperature. Anharmonicity, the long free paths of sound waves, any electrons' heat and a film's interfaces are left out.", "known_error": "It usually reads low, and it failed its check on films. For about 55 bulk oxide glasses at room temperature, it gave a median 0.8 of the measured value, and 0.65 to 1.1 for eight in ten. About a quarter of those were measured as diffusivities, which we multiplied by our own heat capacities. For 19 oxide and nitride films the median was 0.8 too, but that range was 0.5 to 1.6, and it predicted the changes between one laboratory's films no better than assuming none. In–Zn and In–Ga–Zn oxides read 0.45 to 0.75, and no oxide of Hf or Zr could be checked. Other temperatures are nearly unchecked, and the cold values can be much lower still, as Si₃N₄'s was at 100 K.", "at_300_k_w_per_m_k": 1.03, "along_x_y_and_z_at_300_k_w_per_m_k": [1.06, 1.02, 1.0], "by_temperature_w_per_m_k": {"100 K": 0.407, "150 K": 0.628, "200 K": 0.798, "250 K": 0.928, "300 K": 1.03, "400 K": 1.16, "500 K": 1.24, "600 K": 1.3}}, "dielectric_response": {"method": "Perturbation theory in r²SCAN+rVV10 by our DFT code, on a shifted 2×2×2 mesh, with the ions' part from the harmonic modes at Γ. One soft mode can dominate that part in a cell.", "known_error": "These weren't themselves checked against measurements. In 356 oxide cells both constants were a median 2% above those of a method in VASP, whose static constant erred by about 25% against measured oxides. That one was 1.6 to 1.8 times too high for five of nine films with much La or Zr, and only 0.4 to 0.6 of the four highest measured constants, those of Nb₂O₅, SrTa₂O₆, LaLuO₃ and a bismuth borate.", "electronic_dielectric_constant": 4.03, "static_dielectric_constant": 9.58, "mean_born_charges_e": {"N": -2.5, "O": -2.1, "Si": 3.32, "Zr": 4.44}}, "run_times": ["r²SCAN+rVV10 relaxation, perturbation theory with a field and Allen–Feldman sums in our DFT code (100 atoms): 400 s on 16 vCPUs (AMD EPYC)."]}